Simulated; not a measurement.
{"formula": "FeSe2", "space_group": "Pa-3", "property": "effective masses", "method": {"name": "r²SCAN without spin–orbit coupling or phonons, as the bare bands' conductivity masses, averaged over each edge's carriers at 300 K", "program": "The DFT code and BoltzTraP2 26.3.1"}, "notes": ["The distance to the next band is the least at one k-point, among the states within 0.1 eV of the edge.", "Coordinates of k are in the reciprocal axes of the conventional cell.", "The remaining notes are on the crystal's structure and ground state.", "A real form can lie above another if it is made at high pressure or temperature. DFT can also misrank two forms, as r²SCAN puts rutile above anatase, and hcp Co above bcc."], "caution": "Some of these results are doubtful; see the notes after them.", "values": {"electron_mass_mₑ": 0.36, "electron_density_of_states_mass_mₑ": 0.33, "effective_density_of_conduction_states_at_300_K_per_cm3": 4.9e+18, "conduction_bottom_at": "Γ", "distance_to_the_next_conduction_band_eV": 0.93, "hole_mass_mₑ": 6.5, "hole_density_of_states_mass_mₑ": 19, "effective_density_of_valence_states_at_300_K_per_cm3": 2.1e+21, "valence_top_at": "near k = (0.44, 0, 0)", "distance_to_the_next_valence_band_eV": 0.0}, "structure": {"cell": {"a": 5.771}, "sites": [["Fe", "4a", 0, 0, 0], ["Se", "8c", 0.3775, 0.3775, 0.3775]], "relaxed_in": "r²SCAN", "starting_structure": "a calculated one from the Materials Project"}, "ground_state": {"method": "r²SCAN", "program": "dft", "energy_above_hull_meV_per_atom": 52, "magnetic_order": "none"}, "notes_on_the_results": {"notes": ["The valence band comes within 0.02 eV of its top at Γ too.", "The gap of these bands, 0.46 eV, is well under HSE06's with spin–orbit coupling, 1.57, but HSE06 can overstate the gaps of such compounds, so either may be the nearer.", "A check of the slopes at some points suggests that the interpolation makes the holes about 11% too heavy.", "The remaining notes are on the crystal's structure and ground state.", "Another structure of this formula, a measured one (COD 9017436) in space group Pnnm, lies 31 meV per atom below the crystal.", "In r²SCAN, a gap as narrow as this crystal's is often half the real one, or less."], "on_the_method": {"known_error": "We have no test on bands as narrow as its holes', whose masses depend strongly on the functional, and whose real carriers often hop as small polarons."}}, "run_times": {"this_property": ["r²SCAN single point with band energies, 3 runs (12 atoms, 128 k-points): from 9 s (bands at 1 k-point) to 10 s (bands at 17 k-points) on 4 vCPUs (AMD EPYC), summing to 29 s.", "r²SCAN single point with band energies, 4 runs (12 atoms, 128 k-points): from 9 s (bands at 127 k-points) to 17 s (bands at 320 k-points) on 16 vCPUs (AMD EPYC), summing to 50 s.", "BoltzTraP2, band interpolation and Boltzmann transport (12 atoms, 11 bands, 388 irreducible k-points): 15 s on 4 vCPUs (Intel Xeon).", "Together these used 16 vCPU-minutes."]}}